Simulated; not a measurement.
{"formula": "Ca3RhZn8", "space_group": "R3m", "property": "optical response and colour of a metal", "method": {"name": "r²SCAN", "program": "dft", "known_error": "In our tests on 21 metals, its reflectance near 633 nm missed the measured one by 4 percentage points in the median, but by 19 to 28 in copper, TiN and AuAl₂, and in an earlier test by 38 in VN."}, "notes": ["The spectrum is that of independent particles, without local fields or spin–orbit coupling. The free electrons' damping isn't calculated, but taken as 0.1 eV. The transitions between bands are smeared by 0.1 eV, and their lifetimes, which would smooth peaks and dips, are left out.", "A reflectance is a flat surface's at normal incidence, and the colour is that of its mirror reflection in daylight. They and ε are means over polarisations. The film is free-standing and has that mean ε, and the sunlight is AM1.5G. The sphere is far smaller than the wavelength, and a value for a range is a mean over photon energy.", "The lowest plasmon is taken as the first energy at which ε₁ rises through zero with an ε₂ under 2, or under 5 if that zero is sharp. The strongest peak of energy loss can lie far higher. Over 8 eV ε₁ often grazes zero, so the plasmon can be many eV wide, and another zero could have counted. Its energy hasn't been tested against measurement."], "values": {"unscreened_plasma_energy_of_free_electrons_eV": 3.4, "polarisation_of_plasmon_and_onset": "none, as they are those of the mean ε", "lowest_plasmon_eV": 12.38, "interband_onset_eV": null, "reflectance_percent": {"450 nm": 57, "550 nm": 61, "633 nm": 61, "650 nm": 60}, "permittivity_at_633_nm": {"ε1": -6.8, "ε2": 19}, "interband_ε2": {"0.5 eV": 85, "0.75 eV": 73, "1 eV": 52, "1.25 eV": 40, "1.5 eV": 26, "2 eV": 19, "3 eV": 11, "5 eV": 5.8}, "plasmonic_quality_−ε1/ε2_at_633_nm": 0.35, "colour_CIELAB": {"L*": 82, "a*": -1, "b*": 4, "C*": 4}, "sunlight_absorbed_by_an_opaque_piece_percent": 34, "daylight_through_a_10_nm_film_percent": 25, "width_of_hyperbolic_range_eV": 0.0, "absorption_of_a_small_sphere_in_water_um2_per_um3": {"400 to 700 nm": 18, "700 to 1350 nm": 4.3}, "mean_interband_ε2_from_800_to_2500_nm": 55}, "structure": {"cell": {"a": 5.292, "c": 25.952}, "sites": [["Ca", "3a", 0, 0, 0], ["Ca", "3a", 0, 0, 0.1276], ["Ca", "3a", 0, 0, 0.5123], ["Rh", "3a", 0, 0, 0.6312], ["Zn", "3a", 0, 0, 0.3164], ["Zn", "3a", 0, 0, 0.8157], ["Zn", "9b", 0.1681, 0.8319, 0.9036], ["Zn", "9b", 0.1707, 0.8293, 0.3955]], "relaxed_in": "r²SCAN", "starting_structure": "a calculated one from the Alexandria database"}, "ground_state": {"method": "r²SCAN", "program": "dft", "energy_above_hull_meV_per_atom": 101, "magnetic_order": "none"}, "notes_on_the_results": {"notes": ["The mean ε₁ first rises through zero at 0.48 eV, but with an ε₂ of 93 that is too damped to count as a plasmon. The lowest zero that is sharp, or has little loss, is the plasmon at 12.38 eV.", "The mean ε₂ of the transitions between bands is already over 1 at 0.3 eV, the lowest energy that is looked at, so no onset is given. A clear window, in which it stays under 1 just above the plasmon, is looked for only where the plasmon lies under 5 eV.", "At 633 nm, by axis, ε is −3.9 + 19i across c and −13 + 20i along c. Depending on the polarisation, it reflects 57% across c and 68% along c, a contrast of 11 points.", "The absorption of a small sphere of it in water has no strong, clear peak between 0.5 and 5 eV, but rises to 88 μm² per μm³ by 5 eV. The sphere's plasmon needs ε₁ near −3.5 and a small ε₂.", "From 0.38 eV to 0.57 eV, ε₁ is negative for one polarisation and positive for another. But to count as hyperbolic it has to be larger in size than ε₂ in both, and no such range is 0.05 eV wide. Within that stretch it comes nearest at 0.45 eV, where ε is −18 + 82i across c and 22 + 112i along c."]}, "run_times": {"this_property": ["r²SCAN single point with independent-particle optics (12 atoms, 256 k-points, 155 bands, k·p interpolation between the k-points): 79 s on 4 vCPUs (AMD EPYC)."]}}